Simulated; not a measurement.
{"formula": "LiCdWF8", "space_group": "I-4", "property": "Bader charges", "method": {"name": "r²SCAN+U (U = 3 eV on W), with Bader's analysis of the density", "program": "our DFT code", "known_error": "In our tests on over 100 crystals, our DFT code's and VASP's mean charges of an element differed by 0.01 e in the median, and by about 0.3 e at most, in perchlorates, where our DFT code's match a calculation with all the electrons."}, "notes": ["Sites are numbered by element in the order of the structure's list, and are given only where an element's atoms differ by 0.05 e or more.", "A Bader charge is not an oxidation state: in a salt it's usually smaller, and in an alloy it also counts how the atoms share the space.", "Our own script averages the atoms' charges, and gives any maximum of the density on a bond between two like atoms of a non-metal or metalloid to those atoms.", "The values leave out spin–orbit coupling.", "The remaining notes are on the crystal's structure and ground state.", "The gap in r²SCAN+U may be too narrow, but a U on Mo or W can also open a gap in a crystal that is really a metal.", "The magnetic orders were compared without spin–orbit coupling, which is strong on W, and can change which is lowest.", "r²SCAN+U can choose the wrong magnetic order, or give one to a crystal that really has none.", "A U can give moments to a compound with one d electron that really has none, as it does the metal SrVO₃, and VO₂, whose ions really pair."], "caution": "The crystal's structure or ground state is in some doubt; see the notes after the results.", "values": {"mean_charges_e": {"Li": 0.92, "Cd": 1.56, "W": 3.19, "F": -0.71}, "charges_of_unlike_sites_e": {"F1": -0.68, "F2": -0.74}, "mean_basin_volumes_Å3": {"Li": 3.1, "Cd": 13.4, "W": 8.9, "F": 13.2}}, "structure": {"cell": {"a": 5.069, "c": 10.22}, "sites": [["Li", "2a", 0, 0, 0], ["Cd", "2c", 0, 0.5, 0.25], ["W", "2b", 0, 0, 0.5], ["F", "8g", 0.1416, 0.1922, 0.652], ["F", "8g", 0.189, 0.7144, 0.0698]], "relaxed_in": "r²SCAN+U (U = 3 eV on W)", "starting_structure": "a calculated one, made by putting other elements into a structure from the Materials Project or the Crystallography Open Database and relaxing it with the learned potential PET-OMat"}, "ground_state": {"method": "r²SCAN+U", "program": "our DFT code", "energy_above_hull_meV_per_atom": 19, "magnetic_order": "ferromagnetic", "kind_of_order_is_decided_in_this_method": false}, "notes_on_the_results": {"notes": ["The remaining notes are on the crystal's structure and ground state.", "The magnetic order is undecided, since the lowest states are too close to rank with confidence.", "The gap depends on the order: in r²SCAN+U and on the same k-points, another state, with opposed spins and no net moment, has a gap that is 0.12 eV wider."]}, "run_times": {"this_property": ["Our DFT code, r²SCAN+U single point with Bader charges (11 atoms, 288 k-points, spin-polarised): 68 s on 4 vCPUs (Intel Xeon)."]}}